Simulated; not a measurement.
{"formula": "TlBiIn2I6", "space_group": "R3", "property": "Bader charges", "method": {"name": "r²SCAN+rVV10, with Bader's analysis of the density", "program": "our DFT code", "known_error": "In our tests on over 100 crystals, our DFT code's and VASP's mean charges of an element differed by 0.01 e in the median, and by about 0.3 e at most, in perchlorates, where our DFT code's match a calculation with all the electrons."}, "notes": ["A Bader charge is not an oxidation state: in a salt it's usually smaller, and in an alloy it also counts how the atoms share the space.", "Our own script averages the atoms' charges, and gives any maximum of the density on a bond between two like atoms of a non-metal or metalloid to those atoms.", "The values leave out spin–orbit coupling.", "The remaining notes are on the crystal's structure and ground state.", "Without spin–orbit coupling, the gap in r²SCAN+rVV10 of a compound of Pb, Bi or Po can be far wider than the real one, as it is in PbTe and Bi₂Te₃.", "With spin–orbit coupling a gap in r²SCAN+rVV10 is usually too narrow, so it needn't be nearer the real one than the gap without."], "structure": {"cell": {"a": 8.607, "c": 21.153}, "sites": [["Tl", "3a", 0, 0, 0], ["Bi", "3a", 0, 0, 0.4896], ["In", "3a", 0, 0, 0.2843], ["In", "3a", 0, 0, 0.8013], ["I", "9b", 0.0142, 0.3948, 0.2366], ["I", "9b", 0.0543, 0.6755, 0.0666]], "relaxed_in": "r²SCAN+rVV10", "starting_structure": "a calculated one from the Alexandria database"}, "values": {"mean_charges_e": {"Tl": 0.6, "Bi": 1.2, "In": 0.66, "I": -0.52}, "mean_basin_volumes_Å3": {"Tl": 32.5, "Bi": 24.6, "In": 34.2, "I": 51.9}}, "ground_state": {"method": "r²SCAN+rVV10", "program": "our DFT code", "energy_above_hull_meV_per_atom": 82, "magnetic_order": "none"}, "notes_on_the_results": {"notes": ["The basins leave out 3% of the cell, where the density is under 0.001 electrons per bohr³."]}, "run_times": {"this_property": ["Our DFT code, r²SCAN+rVV10 single point with Bader charges (10 atoms, 98 k-points): 69 s on 4 vCPUs (Intel Xeon)."]}}